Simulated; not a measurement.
{"formula": "Na3SbS4", "space_group": "P-42_1c", "property": "elastic stiffness", "method": {"name": "r²SCAN, from the stresses under strains of about 1% with the atoms relaxed, at 0 K", "program": "dft", "known_error": "In our tests of r²SCAN on semiconductors and insulators without moments, the bulk modulus was typically 6% from the measured one (167 crystals), and the shear modulus 4%, mostly too high (57)."}, "notes": ["The constants are the independent ones, in Voigt's notation, with x along a and y in the plane of a and b.", "The first three moduli are a polycrystal's, as Hill's means of Reuss's and Voigt's bounds, and they give the sound speeds and the Debye temperature. The hydrostatic bulk modulus is a single crystal's, in the limit of zero pressure. The minimum conductivity is Cahill's estimate of what vibrations alone would carry in the same solid fully disordered, at high temperature, and isn't the crystal's.", "An elastically stable crystal can still have unstable vibrations.", "The values leave out spin–orbit coupling.", "The remaining notes are on the crystal's structure and ground state.", "The gap in r²SCAN is typically 20 to 30% too narrow, by our tests."], "values": {"bulk_modulus_GPa": 23.3, "shear_modulus_GPa": 9.3, "young_modulus_GPa": 24.7, "poisson_ratio": 0.32, "elastically_stable": true, "elastic_constants_GPa": {"C11": 46.7, "C12": 8.6, "C13": 16.6, "C33": 33.3, "C44": 5.7, "C66": 11.7}, "density_g_per_cm3": 2.84, "hydrostatic_bulk_modulus_GPa": 23.3, "bulk_modulus_bounds_GPa": [23.3, 23.3], "shear_modulus_bounds_GPa": [8.4, 10.3], "universal_anisotropy_index": 1.1, "bulk_over_shear_modulus": 2.5, "young_moduli_along_x_y_z_GPa": [38.4, 38.4, 23.3], "linear_compressibilities_along_x_y_z_per_TPa": [12.9, 12.9, 17.1], "longitudinal_sound_speed_km_per_s": 3.55, "transverse_sound_speed_km_per_s": 1.81, "mean_sound_speed_km_per_s": 2.03, "debye_temperature_K": 212, "minimum_lattice_thermal_conductivity_W_per_m_K": 0.49}, "structure": {"cell": {"a": 7.133, "c": 7.34}, "sites": [["Na", "2a", 0, 0, 0], ["Na", "4d", 0, 0.5, 0.0783], ["Sb", "2b", 0, 0, 0.5], ["S", "8e", 0.1702, 0.2104, 0.3191]], "relaxed_in": "r²SCAN", "starting_structure": "a measured one from the Crystallography Open Database"}, "ground_state": {"method": "r²SCAN", "program": "dft", "energy_above_hull_meV_per_atom": 0, "magnetic_order": "none"}, "run_times": {"this_property": ["r²SCAN relaxation in a fixed cell for the elastic constants, 4 runs (16 atoms, 48 k-points): from 18 s (5 steps) to 27 s (6 steps) on 16 vCPUs (AMD EPYC), summing to 85 s.", "r²SCAN relaxation in a fixed cell for the elastic constants (16 atoms, 48 k-points, 2 steps): 37 s on 4 vCPUs (AMD EPYC).", "Together these used 25 vCPU-minutes."]}}